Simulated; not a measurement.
{"material": "HfPd₃ on GaAs(001)", "family": "metallic compounds on III–V and II–VI semiconductors", "design": {"semiconductor": "GaAs", "face": "(001)", "contact": "HfPd3"}, "name": "HfPd₃ on GaAs(001)", "semiconductor": "GaAs", "semiconductor_face": "(001)", "contact": "HfPd3", "contact_structure": "relaxed from COD 1523506", "contact_space_group": "P6_3/mmc", "spin": "none, so any magnetic order is left out", "terminating_element": null, "segregated_element": null, "method": "Periodic cells of alternating semiconductor and contact, each with two interfaces and its own orientation of the contact, which takes the strain. The learned potential PET-MAD chose each cell's endings and arrangement. Our DFT code then relaxed all but the semiconductor's middle in r²SCAN (PAW, 480 eV). A barrier joins r²SCAN's Fermi level to the bulk's HSE06 band edges through the electrostatic potential in that middle, with spin–orbit coupling in the valence edge. It and the interface energy are means of the cell's two interfaces. The interface energy is against the bulk semiconductor and the strained contact, whose strain energy is the learned potential's, at the chemical potentials given, which are in the middle of any range that is left free, and against the pure element for any added atoms. That with no reservoir has each cell at the potentials that favour it least, of those that the two crystals allow. A relaxation has settled once its forces are under 0.12 eV/Å and the next step promises under 0.03 eV, or once they are under 0.35 eV/Å and two steps have gained under 0.03 eV.", "check_against_measurements": {"summary": "This method failed its comparison with measurements on such contacts. Against 47 published barriers of cleanly laid contacts on III–V crystals, nearly all pure metals and two on an antimony-covered face, it was 0.30 eV off (root mean square), and 0.19 eV too low on average. The difference between two contacts on one crystal was 0.22 eV off, which is worse than the 0.17 eV of predicting none, though the difference between two semiconductors under one metal did beat that. These compounds, the ordered alloys and interface energies are unchecked. So these values are this method's, and aren't known to be a real contact's.", "properties": {}}, "notes": ["with one cell, the barrier is that of the arrangement found, and another search could give a different one", "arsenic's chemical potential is against its layers as r²SCAN relaxed them, which lie much further apart than in grey arsenic", "every interface is clean and at 0 K; the search lets the outer 3 to 4 Å of each crystal mix, which for a reactive metal can take up most or all of the contact, as that may be only 11 Å thick", "the search is short and can miss the lowest arrangement, and the barriers have no image lowering or band bending", "the k-mesh is shifted to leave out the zone's centre, so states at a band's very edge aren't sampled; a negative barrier means that the Fermi level lies in the band, and its size is rough", "VASP supplied the band edges' small steps from the k-mesh to the true extrema, and the spin–orbit shift"], "caution": "Some of these results are doubtful; see the notes after them.", "electron_barrier_eV": 0.72, "hole_barrier_eV": 0.5, "hse06_band_gap_eV": 1.23, "interface_energy_J_per_m2": 1.21, "interface_energy_with_no_reservoir_J_per_m2": 1.49, "values_are": "means over the cells", "cells_without_a_result": 0, "barrier_standard_error_eV": 0.14, "barrier_standard_error_is": "from the 0.14 eV by which such a contact's cells usually scatter", "chemical_potentials_against_the_elements_eV": {"Ga": -0.45, "As": -0.45, "Hf": -1.78, "Pd": -0.59}, "cells": [{"contact_face": "(0001)", "contact_strains_percent": [0.9, -2.9], "area_angstrom2": 80.4, "formula": "As45Ga40Hf21Pd64", "electron_barrier_eV": 0.72, "hole_barrier_eV": 0.5, "interface_energy_J_per_m2": 1.21, "rough_electron_barriers_at_the_semiconductors_upper_and_lower_faces_from_the_field_in_its_middle_eV": [0.66, 0.78], "k_mesh": [6, 2, 1], "largest_force_eV_per_angstrom": 0.051, "relaxation_settled": true, "thickest_mixed_layer_angstrom": 0.1, "contact_atoms": 85, "contact_atoms_over_3.6_angstrom_from_the_semiconductors": 60, "structure_from_the_learned_potential": {"lattice_angstrom": [[4.01, 4.01, 0.0], [-12.029, 8.019, 0.0], [2.237, 1.86, 40.875]], "species": ["Pd", "Pd", "Pd", "Pd", "Pd", "Pd", "Pd", "Pd", "Hf", "Pd", "Hf", "Hf", "Hf", "Hf", "Hf", "Pd", "Pd", "Pd", "Pd", "Pd", "Pd", "Pd", "Pd", "Pd", "As", "As", "As", "As", "As", "Pd", "Ga", "Ga", "Ga", "Ga", "Ga", "As", "As", "As", "As", "As", "Ga", "Ga", "Ga", "Ga", "Ga", "As", "As", "As", "As", "As", "Ga", "Ga", "Ga", "Ga", "Ga", "As", "As", "As", "As", "As", "Ga", "Ga", "Ga", "Ga", "Ga", "As", "As", "As", "As", "As", "Ga", "Ga", "Ga", "Ga", "Ga", "As", "As", "As", "As", "As", "Ga", "Ga", "Ga", "Ga", "Ga", "As", "As", "As", "As", "As", "Ga", "Ga", "Ga", "Ga", "Ga", "As", "As", "As", "As", "As", "Ga", "Ga", "Ga", "Ga", "Ga", "As", "As", "As", "As", "As", "Pd", "Pd", "Pd", "Pd", "Pd", "Pd", "Pd", "Pd", "Pd", "Hf", "Hf", "Hf", "Hf", "Hf", "Hf", "Pd", "Pd", "Pd", "Pd", "Pd", "Pd", "Pd", "Pd", "Pd", "Pd", "Pd", "Pd", "Pd", "Pd", "Pd", "Pd", "Pd", "Pd", "Hf", "Hf", "Hf", "Hf", "Hf", "Hf", "Pd", "Pd", "Pd", "Pd", "Pd", "Pd", "Pd", "Pd", "Pd", "Pd", "Pd", "Pd", "Pd", "Pd", "Pd", "Pd", "Pd", "Pd", "Hf", "Hf", "Hf"], "cartesian_positions_angstrom": [[-9.644, 7.588, -15.876], [-0.347, 0.229, -15.878], [-1.015, 2.878, -15.869], [-7.679, 9.553, -15.872], [-6.993, 6.922, -15.831], [1.024, 4.912, -15.826], [-1.667, 5.597, -15.787], [-4.308, 6.263, -15.757], [1.686, 2.25, -15.778], [-6.364, 4.22, -15.709], [-5.013, 8.895, -15.719], [-3.675, 3.571, -15.707], [-7.226, 11.113, -13.685], [-0.51, 4.396, -13.608], [-5.856, 5.828, -13.563], [0.09, 1.712, -13.613], [-8.566, 6.506, -13.58], [-9.27, 9.09, -13.537], [-3.114, 5.153, -13.476], [-2.524, 2.477, -13.49], [2.112, 3.767, -13.483], [-6.585, 8.448, -13.465], [-1.149, 7.219, -13.39], [-3.856, 7.861, -13.13], [-0.026, 5.959, -11.428], [-8.007, 5.641, -11.395], [-3.999, 6.115, -11.371], [-8.003, 9.661, -11.375], [0.009, 2.612, -11.329], [0.045, 0.13, -11.346], [-2.019, 2.061, -9.974], [2.019, 2.02, -9.98], [-6.016, 9.934, -9.95], [-6.02, 5.99, -9.942], [-1.99, 6.058, -9.912], [-10.043, 7.991, -8.569], [2.049, 4.039, -8.541], [-2.019, 4.036, -8.51], [-5.998, 4.021, -8.486], [-6.028, 7.968, -8.491], [0.02, 4.017, -7.117], [-8.052, 8.007, -7.097], [-12.013, 8.018, -7.094], [-4.014, 8.007, -7.081], [-3.996, 4.019, -7.06], [0.01, 2.011, -5.684], [-8.028, 6.008, -5.673], [-8.024, 10.017, -5.679], [0.004, 6.008, -5.673], [-4.007, 6.017, -5.656], [-6.015, 10.024, -4.253], [-2.005, 6.015, -4.253], [-6.015, 6.015, -4.253], [2.005, 2.005, -4.253], [-2.005, 2.005, -4.253], [-10.024, 8.019, -2.835], [-6.015, 4.01, -2.835], [-6.015, 8.019, -2.835], [2.005, 4.01, -2.835], [-2.005, 4.01, -2.835], [-4.01, 8.019, -1.418], [0.0, 4.01, -1.418], [-4.01, 4.01, -1.418], [-8.019, 8.019, -1.418], [0.0, 0.0, -1.418], [-8.019, 6.015, 0.0], [0.0, 6.015, 0.0], [-4.01, 6.015, 0.0], [-8.019, 10.024, 0.0], [0.0, 2.005, 0.0], [-2.005, 6.015, 1.418], [2.005, 2.005, 1.418], [-2.005, 2.005, 1.418], [-6.015, 6.015, 1.418], [-6.015, 10.024, 1.418], [-2.005, 8.019, 2.835], [2.005, 4.01, 2.835], [-2.005, 4.01, 2.835], [-6.015, 8.019, 2.835], [-10.024, 8.019, 2.835], [0.0, 4.01, 4.253], [-8.019, 8.019, 4.253], [0.0, 0.0, 4.253], [-4.01, 4.01, 4.253], [-4.01, 8.019, 4.253], [0.0, 6.015, 5.655], [-8.008, 10.022, 5.687], [-0.0, 1.989, 5.672], [-4.033, 6.02, 5.666], [-8.017, 6.026, 5.689], [-2.016, 6.02, 7.036], [-2.015, 1.995, 7.076], [-10.023, 9.98, 7.089], [-6.017, 6.045, 7.119], [-6.003, 10.059, 7.123], [1.95, 3.974, 8.466], [-2.014, 4.029, 8.462], [-2.007, 7.998, 8.486], [-5.99, 8.065, 8.563], [-10.002, 8.024, 8.611], [-4.013, 3.961, 9.866], [3.928, 4.037, 9.895], [-0.041, 3.985, 9.913], [-3.966, 8.007, 9.96], [-7.955, 8.084, 10.056], [-0.526, 2.002, 11.296], [-3.986, 5.94, 11.35], [-7.527, 5.987, 11.371], [0.215, 5.986, 11.352], [-8.15, 10.161, 11.442], [-5.734, 5.644, 13.101], [-1.054, 6.956, 13.344], [-0.294, 4.314, 13.376], [2.438, 3.658, 13.396], [-6.337, 8.326, 13.443], [-2.997, 4.907, 13.406], [-6.926, 10.996, 13.48], [0.499, 1.69, 13.484], [-8.385, 6.293, 13.567], [-2.227, 2.299, 13.547], [-3.678, 7.639, 13.566], [-8.998, 8.949, 13.686], [-1.418, 5.433, 15.629], [-6.753, 6.769, 15.693], [-0.098, 0.079, 15.697], [-6.075, 4.121, 15.686], [-4.115, 6.071, 15.716], [1.254, 4.743, 15.737], [-3.444, 3.435, 15.731], [-0.721, 2.775, 15.786], [1.913, 2.104, 15.819], [-4.783, 8.752, 15.824], [-7.422, 9.429, 15.835], [-9.47, 7.382, 15.853], [-0.972, 6.976, 18.043], [0.361, 1.63, 18.095], [-6.313, 8.294, 18.118], [-8.307, 6.302, 18.112], [-2.966, 4.979, 18.057], [2.377, 3.646, 18.09], [-5.644, 5.631, 18.069], [-0.298, 4.32, 18.076], [-6.988, 10.985, 18.122], [-3.63, 7.637, 18.124], [-2.31, 2.308, 18.104], [-8.988, 8.979, 18.163], [-4.517, 4.514, 20.406], [0.816, 3.19, 20.397], [-5.85, 9.854, 20.417], [-7.845, 7.839, 20.426], [-2.502, 6.507, 20.415], [-1.179, 1.174, 20.403], [-5.201, 7.172, 20.424], [0.128, 5.864, 20.405], [-10.565, 8.526, 20.415], [-7.176, 5.196, 20.426], [-1.856, 3.878, 20.405], [-8.534, 10.558, 20.415], [-8.303, 6.303, 22.729], [-2.974, 4.981, 22.775], [2.368, 3.644, 22.712], [-5.636, 5.641, 22.774], [-0.316, 4.309, 22.723], [-6.987, 10.986, 22.712], [-0.974, 6.977, 22.764], [0.357, 1.63, 22.716], [-6.305, 8.3, 22.742], [-3.635, 7.637, 22.735], [-2.315, 2.308, 22.709], [-8.986, 8.98, 22.692]]}, "structure_relaxed_in_r2scan": {"lattice_angstrom": [[4.01, 4.01, 0.0], [-12.029, 8.019, 0.0], [2.253, 1.851, 40.856]], "species": ["Pd", "Pd", "Pd", "Pd", "Pd", "Pd", "Pd", "Pd", "Hf", "Pd", "Hf", "Hf", "Hf", "Hf", "Hf", "Pd", "Pd", "Pd", "Pd", "Pd", "Pd", "Pd", "Pd", "Pd", "As", "As", "As", "As", "As", "Pd", "Ga", "Ga", "Ga", "Ga", "Ga", "As", "As", "As", "As", "As", "Ga", "Ga", "Ga", "Ga", "Ga", "As", "As", "As", "As", "As", "Ga", "Ga", "Ga", "Ga", "Ga", "As", "As", "As", "As", "As", "Ga", "Ga", "Ga", "Ga", "Ga", "As", "As", "As", "As", "As", "Ga", "Ga", "Ga", "Ga", "Ga", "As", "As", "As", "As", "As", "Ga", "Ga", "Ga", "Ga", "Ga", "As", "As", "As", "As", "As", "Ga", "Ga", "Ga", "Ga", "Ga", "As", "As", "As", "As", "As", "Ga", "Ga", "Ga", "Ga", "Ga", "As", "As", "As", "As", "As", "Pd", "Pd", "Pd", "Pd", "Pd", "Pd", "Pd", "Pd", "Pd", "Hf", "Hf", "Hf", "Hf", "Hf", "Hf", "Pd", "Pd", "Pd", "Pd", "Pd", "Pd", "Pd", "Pd", "Pd", "Pd", "Pd", "Pd", "Pd", "Pd", "Pd", "Pd", "Pd", "Pd", "Hf", "Hf", "Hf", "Hf", "Hf", "Hf", "Pd", "Pd", "Pd", "Pd", "Pd", "Pd", "Pd", "Pd", "Pd", "Pd", "Pd", "Pd", "Pd", "Pd", "Pd", "Pd", "Pd", "Pd", "Hf", "Hf", "Hf"], "cartesian_positions_angstrom": [[-9.646, 7.602, -15.86], [-0.362, 0.242, -15.872], [-1.03, 2.877, -15.864], [-7.693, 9.563, -15.869], [-7.016, 6.932, -15.827], [1.016, 4.923, -15.822], [-1.688, 5.609, -15.797], [-4.316, 6.281, -15.773], [1.662, 2.254, -15.756], [-6.372, 4.218, -15.727], [-5.023, 8.914, -15.727], [-3.684, 3.574, -15.714], [-7.213, 11.124, -13.674], [-0.538, 4.413, -13.596], [-5.872, 5.814, -13.581], [0.08, 1.723, -13.603], [-8.562, 6.494, -13.56], [-9.264, 9.088, -13.527], [-3.143, 5.172, -13.492], [-2.522, 2.494, -13.487], [2.115, 3.77, -13.51], [-6.585, 8.446, -13.479], [-1.163, 7.204, -13.401], [-3.859, 7.842, -13.171], [-0.006, 5.951, -11.422], [-8.05, 5.564, -11.361], [-3.984, 6.137, -11.343], [-7.995, 9.667, -11.356], [0.061, 2.634, -11.308], [0.009, 0.125, -11.347], [-1.978, 2.045, -10.007], [2.045, 2.027, -9.968], [-6.039, 9.937, -9.922], [-6.026, 5.987, -9.963], [-1.962, 6.05, -9.902], [-10.03, 7.994, -8.544], [2.056, 4.043, -8.521], [-2.009, 4.021, -8.511], [-5.989, 4.023, -8.485], [-6.047, 7.961, -8.478], [0.025, 4.015, -7.116], [-8.053, 8.002, -7.079], [-12.01, 8.021, -7.085], [-4.017, 7.997, -7.093], [-3.99, 4.016, -7.065], [0.01, 2.012, -5.674], [-8.028, 5.996, -5.668], [-8.022, 10.02, -5.669], [0.004, 6.008, -5.671], [-4.005, 6.014, -5.655], [-6.015, 10.024, -4.253], [-2.005, 6.015, -4.253], [-6.015, 6.015, -4.253], [2.005, 2.005, -4.253], [-2.005, 2.005, -4.253], [-10.024, 8.019, -2.835], [-6.015, 4.01, -2.835], [-6.015, 8.019, -2.835], [2.005, 4.01, -2.835], [-2.005, 4.01, -2.835], [-4.01, 8.019, -1.418], [0.0, 4.01, -1.418], [-4.01, 4.01, -1.418], [-8.019, 8.019, -1.418], [0.0, 0.0, -1.418], [-8.019, 6.015, 0.0], [0.0, 6.015, 0.0], [-4.01, 6.015, 0.0], [-8.019, 10.024, 0.0], [0.0, 2.005, 0.0], [-2.005, 6.015, 1.418], [2.005, 2.005, 1.418], [-2.005, 2.005, 1.418], [-6.015, 6.015, 1.418], [-6.015, 10.024, 1.418], [-2.005, 8.019, 2.835], [2.005, 4.01, 2.835], [-2.005, 4.01, 2.835], [-6.015, 8.019, 2.835], [-10.024, 8.019, 2.835], [0.0, 4.01, 4.253], [-8.019, 8.019, 4.253], [0.0, 0.0, 4.253], [-4.01, 4.01, 4.253], [-4.01, 8.019, 4.253], [0.001, 6.018, 5.652], [-8.005, 10.023, 5.679], [0.002, 1.991, 5.668], [-4.031, 6.022, 5.67], [-8.005, 6.029, 5.688], [-2.012, 6.025, 7.04], [-2.016, 1.992, 7.073], [-10.019, 9.979, 7.083], [-6.009, 6.059, 7.138], [-5.995, 10.065, 7.112], [1.956, 3.971, 8.447], [-2.001, 4.03, 8.456], [-2.002, 8.002, 8.49], [-5.985, 8.097, 8.563], [-10.001, 8.025, 8.597], [-3.998, 3.957, 9.864], [3.931, 4.043, 9.886], [-0.025, 3.959, 9.918], [-3.954, 8.034, 9.98], [-7.959, 8.122, 10.056], [-0.581, 1.992, 11.268], [-3.983, 5.95, 11.337], [-7.441, 6.045, 11.348], [0.255, 5.967, 11.336], [-8.248, 10.19, 11.436], [-5.708, 5.623, 13.152], [-1.026, 6.947, 13.348], [-0.305, 4.306, 13.377], [2.432, 3.636, 13.426], [-6.326, 8.292, 13.473], [-3.013, 4.909, 13.433], [-6.932, 10.969, 13.463], [0.474, 1.69, 13.476], [-8.377, 6.269, 13.545], [-2.229, 2.299, 13.558], [-3.657, 7.635, 13.589], [-9.019, 8.911, 13.658], [-1.416, 5.436, 15.642], [-6.77, 6.764, 15.706], [-0.101, 0.081, 15.676], [-6.068, 4.114, 15.704], [-4.127, 6.066, 15.746], [1.243, 4.731, 15.75], [-3.45, 3.441, 15.746], [-0.722, 2.78, 15.795], [1.902, 2.1, 15.804], [-4.79, 8.759, 15.822], [-7.432, 9.424, 15.827], [-9.481, 7.367, 15.831], [-0.968, 6.977, 18.053], [0.361, 1.631, 18.087], [-6.319, 8.29, 18.116], [-8.322, 6.297, 18.104], [-2.97, 4.977, 18.065], [2.377, 3.634, 18.085], [-5.654, 5.628, 18.071], [-0.298, 4.319, 18.071], [-6.993, 10.978, 18.105], [-3.639, 7.632, 18.11], [-2.305, 2.304, 18.094], [-8.997, 8.968, 18.13], [-4.512, 4.504, 20.405], [0.821, 3.175, 20.394], [-5.848, 9.846, 20.412], [-7.838, 7.825, 20.416], [-2.491, 6.493, 20.408], [-1.166, 1.155, 20.397], [-5.205, 7.159, 20.416], [0.128, 5.843, 20.404], [-10.567, 8.506, 20.4], [-7.171, 5.195, 20.417], [-1.841, 3.874, 20.395], [-8.523, 10.551, 20.403], [-8.305, 6.305, 22.718], [-2.977, 4.973, 22.75], [2.364, 3.634, 22.703], [-5.638, 5.644, 22.759], [-0.316, 4.301, 22.717], [-6.986, 10.986, 22.706], [-0.976, 6.976, 22.745], [0.36, 1.624, 22.703], [-6.303, 8.31, 22.73], [-3.633, 7.638, 22.728], [-2.315, 2.299, 22.71], [-8.983, 8.981, 22.687]]}}], "notes_on_the_results": {"notes": ["in cell 1 the two interfaces together are rich in the semiconductor's anions, as the search could choose among a face's endings and add atoms; a real contact with fewer to draw on could have another barrier", "the search could add or remove atoms at the chemical potentials given, as if from a reservoir, and the interface energy includes what that gained; had the two crystals been their only source, with pure elements left over, the same cells would give 1.49 J/m², or less if those elements reacted in turn", "the calculated gap is 0.2 to 0.4 eV narrower than the measured one"]}, "run_times": ["structure search with the learned potential PET-MAD (170 atoms): 1,187 s on 16 vCPUs (AMD EPYC).", "r²SCAN relaxation in our DFT code (170 atoms): 311 s on 16 vCPUs (AMD EPYC).", "r²SCAN single point in our DFT code (170 atoms): 975 s on 60 vCPUs (Intel Xeon)."]}